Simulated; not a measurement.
{"material": "Fm-3m LaMg₃(111) on P-3m1 NiTe₂(0001)", "family": "joints between two conductors", "design": {"substrate": "NiTe2", "film": "LaMg3", "fit": 1}, "method": "One abrupt interface between two stoichiometric slabs in vacuum, at 0 K, with the film strained to the substrate. Indices are on the axes of each space group's standard setting. Each crystal was relaxed beforehand in r²SCAN+rVV10 in VASP. The learned potential PET-MAD ranked its faces and endings, and with D3 chose the arrangement, and but for magnetic metals and some other magnets set the film's thinning and inner displacements and each slab's far face, which DFT holds as they are. r²SCAN+rVV10 in our DFT code (PAW, 480 eV, dipole correction) relaxed up to 6 Å on each side of the interface, and the same atoms of each slab alone, for up to three pairs of endings. The values are those of the pair with the highest work of separation less the cost of its two cuts, which is the potential's less what the bare slabs gain in DFT.", "check_against_measurements": {"summary": "The works were compared with published values for 30 pairs. The 6 pairs of solid elements, whose values rest on estimated surface energies, were 0.27 J/m² off (root mean square), but the 24 of a metal on a carbide, nitride or boride, mostly measured as liquid drops and then raised by 28% (the median by which the solid metals' calculated surface energies exceed their liquids' measured surface tensions), were 1.3 J/m² too high on average, and their differences hardly beat predicting none (1.15 against 1.26 J/m²). The work functions of 41 faces, nearly all of elements, were 0.31 eV off, and 0.11 eV too low on average. Works between other compounds, and the distance, are unchecked. About a fifth of the library was added after this comparison: most of its magnets, ordered alloys and semimetals, every crystal of over 24 atoms, and those with Pr, Nd or a noble gas.", "properties": {"work of separation": {"bar": "missed, with an error in a change of 1.18 J/m², against a bar of 0.45 and 1.44 for predicting no change", "least_change_taken_as_resolved": "1.45 J/m²"}, "contact potential": {"bar": "missed, with an error in a change of 0.41 eV, against a bar of 0.30 and 0.82 for predicting no change", "least_change_taken_as_resolved": "0.45 eV"}}}, "warnings": ["Nothing tests how far the two crystals would react in time, or whether this interface could be grown. Other faces, endings or oxygen contents can give very different values."], "caution": "Some of these results are doubtful; see the notes after them.", "substrate": {"formula": "NiTe2", "space_group": "P-3m1", "lattice_lengths_A": [3.849, 3.849, 5.288], "face": "(0001)", "cells_in_the_ending": 1, "outer_planes_before_relaxing": "Te, Ni at 1.3 Å, Te at 2.6 Å", "on_the_relaxed_bare_face": "each element's outermost atom lies at a depth of 0.0 Å for Te and 1.3 Å for Ni", "bare_work_function_eV": 4.68}, "film": {"formula": "LaMg3", "space_group": "Fm-3m", "lattice_lengths_A": [7.47, 7.47, 7.47], "face": "(111)", "cells_in_the_ending": 1, "outer_planes_before_relaxing": "La, Mg at 1.1 Å, Mg at 2.2 Å", "on_the_relaxed_bare_face": "each element's outermost atom lies at a depth of 0.0 Å for La and 1.3 Å for Mg", "note": "The lattice lengths are the unstrained crystal's, and the bare levels the strained film's.", "bare_work_function_eV": 2.33}, "fit": "4 cells of LaMg₃(111) on 7 of NiTe₂(0001), with [1-10] along [5-4-10], in 89.8 Å² and 111 atoms; the film is strained by −3.6% and −3.6% in the plane and +2.5% along its normal", "values": {"work_of_separation_J_per_m2": 1.84, "shortest_distance_across_A": 2.87, "contact_potential_eV": -2.35}, "standard_errors": {"work_of_separation_J_per_m2": 0.02, "contact_potential_eV": 0.58, "shortest_distance_across_A": 0.08}, "definitions": {"work_of_separation_J_per_m2": "The energy to part the interface into two relaxed slabs, with the film still strained.", "shortest_distance_across_A": "The shortest distance between an atom of the substrate and one of the film.", "contact_potential_eV": "The film's work function less the substrate's, on the bare faces that join.", "standard_errors": "Rough allowances for tied endings, a field in a slab, charge in r²SCAN's bands or a semimetal's gap on the k-mesh. They aren't statistical, and leave out the method's own error."}, "search": ["the learned potential PET-MAD, with D3's dispersion, relaxed 48 placings of 3 pairs of endings, and has a work of separation of 1.91 J/m² for this one", "NiTe₂ ends, before relaxing and in one cell of its face, in Te, Ni at 1.3 Å, Te at 2.6 Å", "LaMg₃ ends, before relaxing and in one cell of its face, in La, Mg at 1.1 Å, Mg at 2.2 Å"], "other_endings": ["in the same DFT with LaMg₃ ending in Mg, La at 1.1 Å, Mg at 2.2 Å, which ranks 0.01 J/m² behind: contact potential −1.20 eV and work of separation 1.81 J/m², with a bare work function of 3.49 eV for LaMg₃ and Mg–Te nearest across (its joined cell's furthest atom, of Mg, moved 2.30 Å; less sure, for a rearranged joined cell, a rearranged bare slab and the start of a reaction or of mixing)", "in the same DFT with LaMg₃ ending in Mg, Mg at 1.1 Å, Mg at 2.2 Å, which ranks 0.60 J/m² behind: contact potential −1.72 eV and work of separation 1.25 J/m², with a bare work function of 2.96 eV for LaMg₃ and Mg–Te nearest across (its joined cell's furthest atom, of Mg, moved 1.36 Å; less sure, for a rearranged joined cell)", "another pair of endings ties with the first, in this ranking or in the potential's alone, so its values could have come first"], "bonding": "shortest distance across 2.87 Å (Mg–Te, the film's atom first); contacts within 1.17 times their covalent radii and 0.7 Å of both atoms' shortest: Mg–Te 1.1 per nm² at 2.87 Å, La–Te 13.4 per nm² at 3.05–3.25 Å, La–Ni 1.1 per nm² at 3.75 Å", "structure": {"cell_A": [[-1.925, 10.0, 0.0], [-7.698, -6.667, 0.0], [0.0, 0.0, 43.2]], "symbols": "Te Ni Te Te Ni Te Te Ni Te Te Ni Te Te Ni Te Te Ni Te Te Ni Te Te Ni Te Te Ni Te Te Ni Te Te Ni Te Te Ni Te Te Ni Te Te Ni Te Te Ni Te Te Ni Te Te Ni Te Te Ni Te Te Ni Te Te Ni Te Te Ni Te Mg Mg Mg La Mg Mg Mg La Mg Mg Mg La Mg Mg Mg La Mg Mg Mg La Mg Mg Mg La Mg Mg Mg La Mg Mg Mg La Mg Mg Mg La Mg Mg Mg La Mg Mg Mg La Mg Mg Mg La", "substrate_atoms": 63, "positions_from_the_learned_potential_A": [[-3.85, -2.23, 7.56], [-5.77, -3.34, 8.89], [-5.77, -1.12, 10.17], [-3.85, -2.22, 12.9], [-5.77, -3.33, 14.21], [-5.77, -1.11, 15.51], [-3.86, -2.16, 18.04], [-5.64, -3.29, 19.57], [-5.73, -1.15, 20.97], [-5.77, 1.11, 7.56], [-7.7, -0.01, 8.89], [-7.7, 2.22, 10.17], [-5.77, 1.11, 12.9], [-7.7, -0.0, 14.21], [-7.7, 2.22, 15.51], [-5.77, 1.11, 18.2], [-7.67, 0.01, 19.52], [-7.73, 2.2, 20.96], [-1.92, 1.11, 7.56], [-3.85, -0.01, 8.89], [-3.85, 2.22, 10.17], [-1.92, 1.11, 12.9], [-3.85, -0.0, 14.21], [-3.85, 2.22, 15.51], [-1.83, 1.19, 18.4], [-3.87, 0.03, 19.52], [-3.83, 2.28, 20.97], [-3.85, 4.44, 7.56], [-5.77, 3.33, 8.89], [-5.77, 5.55, 10.17], [-3.85, 4.44, 12.9], [-5.77, 3.33, 14.21], [-5.77, 5.56, 15.51], [-3.89, 4.41, 18.04], [-5.77, 3.31, 19.52], [-5.63, 5.5, 20.71], [-7.7, 4.44, 7.56], [-1.92, 9.99, 8.89], [-7.7, -4.45, 10.17], [-7.7, 4.44, 12.9], [0.0, 0.0, 14.21], [-7.7, -4.44, 15.51], [-7.8, 4.48, 18.39], [-1.95, 9.87, 19.58], [-7.67, -4.47, 22.23], [-7.7, -2.23, 7.56], [-1.92, 3.33, 8.89], [-1.93, 5.55, 10.17], [-7.7, -2.22, 12.9], [-1.92, 3.33, 14.21], [-1.92, 5.56, 15.51], [-7.67, -2.33, 18.38], [-2.02, 3.43, 19.57], [-1.94, 5.72, 20.72], [-1.92, 7.77, 7.56], [-3.85, 6.66, 8.89], [-1.93, -1.12, 10.17], [-1.92, 7.78, 12.9], [-3.85, 6.67, 14.21], [-1.92, -1.11, 15.51], [-1.87, 7.76, 18.05], [-3.85, 6.67, 19.29], [-2.05, -1.21, 20.72], [-3.82, 6.65, 35.64], [-3.82, -1.13, 34.37], [-4.78, -3.91, 34.17], [-3.82, 6.66, 32.54], [-3.82, -1.12, 31.23], [-4.79, -3.9, 30.3], [-3.82, 6.66, 29.28], [-3.82, -1.14, 28.05], [-4.8, -3.94, 26.67], [-3.83, 6.65, 25.83], [-3.58, -0.88, 24.9], [-4.92, -3.32, 23.22], [-2.86, 1.65, 35.64], [-4.78, 3.87, 34.37], [-5.75, 1.09, 34.17], [-2.86, 1.66, 32.54], [-4.78, 3.88, 31.23], [-5.75, 1.1, 30.3], [-2.86, 1.66, 29.28], [-4.78, 3.89, 28.06], [-5.75, 1.09, 26.67], [-2.9, 1.76, 26.0], [-5.1, 3.97, 24.9], [-5.76, 1.1, 23.19], [-7.67, 3.32, 35.64], [-7.67, -4.46, 34.37], [-0.94, -0.57, 34.17], [-7.67, 3.32, 32.54], [-7.67, -4.46, 31.23], [-0.94, -0.57, 30.3], [-7.67, 3.32, 29.28], [-7.67, -4.46, 28.11], [-0.96, -0.54, 26.66], [-7.74, 3.23, 25.99], [-7.68, -4.46, 25.03], [-2.31, 9.24, 23.21], [-6.71, -1.68, 35.64], [-8.63, 0.54, 34.37], [-1.9, 4.43, 34.17], [-6.71, -1.68, 32.54], [-8.63, 0.54, 31.23], [-1.9, 4.43, 30.3], [-6.71, -1.68, 29.28], [-8.65, 0.55, 28.06], [-1.86, 4.44, 26.66], [-6.6, -1.7, 25.99], [-8.55, 0.22, 24.91], [-2.32, 4.04, 23.21]], "relaxed_positions_A": [[-3.85, -2.23, 7.56], [-5.77, -3.34, 8.89], [-5.77, -1.12, 10.17], [-3.85, -2.22, 12.9], [-5.77, -3.33, 14.21], [-5.77, -1.11, 15.51], [-3.84, -2.19, 17.99], [-5.62, -3.32, 19.5], [-5.7, -1.18, 20.92], [-5.77, 1.11, 7.56], [-7.7, -0.01, 8.89], [-7.7, 2.22, 10.17], [-5.77, 1.11, 12.9], [-7.7, 0.0, 14.21], [-7.7, 2.22, 15.51], [-5.76, 1.1, 18.15], [-7.64, 0.0, 19.49], [-7.74, 2.18, 20.94], [-1.92, 1.11, 7.56], [-3.85, -0.01, 8.89], [-3.85, 2.22, 10.17], [-1.92, 1.11, 12.9], [-3.85, 0.0, 14.21], [-3.85, 2.22, 15.51], [-1.84, 1.17, 18.35], [-3.87, 0.0, 19.48], [-3.83, 2.27, 20.93], [-3.85, 4.44, 7.56], [-5.77, 3.33, 8.89], [-5.77, 5.55, 10.17], [-3.85, 4.44, 12.9], [-5.77, 3.33, 14.21], [-5.77, 5.56, 15.51], [-3.86, 4.4, 18.0], [-5.75, 3.28, 19.48], [-5.62, 5.48, 20.69], [-7.7, 4.44, 7.56], [-1.92, 9.99, 8.89], [-7.7, -4.45, 10.17], [-7.7, 4.44, 12.9], [0.0, 0.0, 14.21], [-7.7, -4.44, 15.51], [-7.78, 4.45, 18.35], [-1.94, 9.85, 19.5], [-7.68, -4.47, 22.11], [-7.7, -2.23, 7.56], [-1.92, 3.33, 8.89], [-1.93, 5.55, 10.17], [-7.7, -2.22, 12.9], [-1.92, 3.33, 14.21], [-1.92, 5.56, 15.51], [-7.65, -2.35, 18.35], [-2.01, 3.42, 19.5], [-1.93, 5.69, 20.7], [-1.92, 7.77, 7.56], [-3.85, 6.66, 8.89], [-1.93, -1.12, 10.17], [-1.92, 7.78, 12.9], [-3.85, 6.67, 14.21], [-1.92, -1.11, 15.51], [-1.84, 7.74, 18.01], [-3.84, 6.65, 19.24], [-2.03, -1.23, 20.68], [-3.84, 6.63, 35.68], [-3.84, -1.15, 34.41], [-4.8, -3.93, 34.21], [-3.84, 6.64, 32.59], [-3.84, -1.14, 31.27], [-4.8, -3.92, 30.34], [-3.84, 6.63, 29.32], [-3.85, -1.14, 28.11], [-4.79, -3.95, 26.7], [-3.83, 6.65, 25.85], [-3.55, -0.91, 24.86], [-4.98, -3.36, 23.2], [-2.88, 1.63, 35.68], [-4.8, 3.85, 34.41], [-5.76, 1.07, 34.21], [-2.88, 1.64, 32.59], [-4.8, 3.86, 31.27], [-5.76, 1.08, 30.34], [-2.88, 1.63, 29.32], [-4.78, 3.86, 28.1], [-5.76, 1.09, 26.7], [-2.91, 1.74, 26.0], [-5.12, 3.99, 24.86], [-5.76, 1.07, 23.18], [-7.69, 3.3, 35.68], [-7.68, -4.48, 34.41], [-0.95, -0.59, 34.21], [-7.69, 3.3, 32.59], [-7.68, -4.48, 31.27], [-0.95, -0.59, 30.34], [-7.69, 3.3, 29.32], [-7.68, -4.47, 28.11], [-0.98, -0.56, 26.68], [-7.74, 3.23, 26.0], [-7.67, -4.48, 24.97], [-2.31, 9.31, 23.19], [-6.73, -1.7, 35.68], [-8.65, 0.52, 34.41], [-1.91, 4.41, 34.21], [-6.73, -1.7, 32.59], [-8.65, 0.52, 31.27], [-1.91, 4.41, 30.34], [-6.73, -1.7, 29.32], [-8.65, 0.55, 28.1], [-1.87, 4.45, 26.69], [-6.61, -1.7, 26.0], [-8.59, 0.2, 24.87], [-2.27, 3.98, 23.21]], "largest_force_eV_per_A": 0.016}, "notes_on_the_results": {"warnings": ["The joined cell has rearranged, moving an atom of Te in NiTe₂ by 1.3 Å, and another search could end elsewhere.", "The crystals have begun to react or mix, and the values include that. These atoms have lost at least half of their shortest bonds to their own crystal, and are bonded to the other: 1 Te of NiTe₂ (from Ni to Mg)."]}, "run_times": ["structure search with the learned potential PET-MAD and D3 (111 atoms): 272 s on 16 vCPUs (AMD EPYC).", "r²SCAN+rVV10 relaxation of a slab in our DFT code, 4 runs (48 to 111 atoms): 34 to 265 s each on 16 vCPUs (AMD EPYC, Intel Xeon).", "r²SCAN+rVV10 single point of a slab in our DFT code, 4 runs (48 to 111 atoms): 47 to 395 s each on 16 vCPUs (AMD EPYC).", "r²SCAN+rVV10 relaxation of a slab in our DFT code, 3 runs (48 to 111 atoms): 82 to 1,134 s each on 16 vCPUs (AMD EPYC).", "r²SCAN+rVV10 single point of a slab in our DFT code, 3 runs (48 to 111 atoms): 136 to 2,898 s each on 16 vCPUs (AMD EPYC)."]}